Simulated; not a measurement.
{"conductor": "Rh (fcc)", "boundary": "Σ57 (227)[1-10] symmetric tilt boundary", "disorientation_deg": 44.0, "series": ["The resistance of grain boundaries in Rh (fcc): symmetric tilt about [1-10]", "The resistance of the Σ57 (227)[1-10] symmetric tilt boundary in cubic conductors"], "method": "Landauer transmission at zero bias between two semi-infinite perfect crystals, from plane-wave PAW DFT in our DFT code, in r²SCAN, PBEsol and LAK (the meta-GGA of Lebeda, Aschebrock and Kümmel), all on one structure. The junction's potential comes from a slab of 232 atoms, with about 15 Å or more of each crystal, k-points that span 38 Å or more, a Gaussian smearing of 0.1 eV and no search for lower electronic states. Each crystal's potential comes from a bulk run of its own. The plane waves fade out smoothly around 450 eV in r²SCAN, 360 eV in PBEsol and 570 eV in LAK. The conductance per area, G, is averaged over the electrons' energies at 300 K, with the atoms at rest, and is summed over 251 inequivalent k-points in r²SCAN, which the program refined. With G₁ and G₂ the perfect crystals' ballistic conductances, the specific resistance is 1/G − (1/G₁ + 1/G₂)/2, a formula that takes the arriving electrons' directions to be randomised. 1 fΩ m² is 10⁻¹⁵ Ω m². In r²SCAN, PBEsol and LAK we left out the program's second self-consistent run, at 300 K and on refined k-points.", "structure_found_by": "The clean boundary is flat, ordered and at 0 K. 3,126 trials on interatomic potentials, ranked by the learned potential PET-MAD, proposed its forms. r²SCAN relaxed the best in a periodic bicrystal, whose boundaries are about 16 Å apart, and this is the lowest that ended soundly, or the simplest that ties with it. It was then set between two perfect crystals at r²SCAN's lattice, which were held at the offset of that bicrystal's grains, and r²SCAN relaxed the 28 Å between them again, in a slab with about 7 Å or more of each.", "tests": "On 15 ordered grain boundaries in 11 conductors, 25 Å of each crystal in the slab changed the resistance by at most 0.5%. Relaxing a region about 10 Å thicker around each of those boundaries changed its resistance by at most 2%. As a second code, SIESTA with TBtrans repeated 200 of our smaller ordered boundaries in PBEsol, on the same structures and by the same formula. Of those, 95 had a guest, and 183 were drawn at random. It gave no result on 2 more. Our DFT code's whole resistance differed from SIESTA's by a median 1.3%, and by at most 20%.", "lab_check": "This method missed its lab check. As a share of what measured polycrystals show for each boundary crossed, which is itself uncertain by up to twofold, the median resistance of clean coincidence boundaries was about 90% in Al, 20% in Cu and 20% in Ni. Against less certain measurements it was about 50% in Au and 80% in Mo. Aluminium's coherent twin resisted 9 times as much as in its one measurement, in each of two programs. Earlier studies by this method missed too, as real boundaries in bulk metals resisted more than the calculated ones.", "doubts": ["Some of these results are doubtful; see the notes after them."], "results": {"r²SCAN": {"specific_resistance_fOhm_m2": 0.326, "conductance_per_fOhm_m2": 1.337, "perfect_crystal's_ballistic_conductance_per_fOhm_m2": 2.37, "percent_of_channels_reflected": 43.6, "program's_estimate_of_the_k_sum's_error_in_the_conductance_percent": 0.8}, "PBEsol": {"specific_resistance_fOhm_m2": 0.336, "conductance_per_fOhm_m2": 1.316, "perfect_crystal's_ballistic_conductance_per_fOhm_m2": 2.36, "percent_of_channels_reflected": 44.2, "program's_estimate_of_the_k_sum's_error_in_the_conductance_percent": 0.8}, "LAK": {"specific_resistance_fOhm_m2": 0.316, "conductance_per_fOhm_m2": 1.362, "perfect_crystal's_ballistic_conductance_per_fOhm_m2": 2.39, "percent_of_channels_reflected": 43.0, "program's_estimate_of_the_k_sum's_error_in_the_conductance_percent": 0.8}}, "range_across_methods_as_percent_of_their_mean": 6.1, "resistivity_that_one_such_boundary_across_a_line_every_10_nm_would_add_uOhm_cm": {"r²SCAN": 3.26, "PBEsol": 3.36, "LAK": 3.16}, "copper_calculated_likewise": {"boundary": "Σ57 (227)[1-10] symmetric tilt boundary", "specific_resistance_fOhm_m2": {"r²SCAN": 0.0958, "PBEsol": 0.0961, "LAK": 0.0981}, "this_boundary's_over_that": {"r²SCAN": 3.4, "PBEsol": 3.5, "LAK": 3.2}}, "the_boundary": {"about": "In r²SCAN, for the clean boundary in the periodic bicrystal. A bond joins atoms within 3.24 Å. An atom is disturbed if its neighbours lie, as a root mean square, over a tenth of the shortest bond from their places in either grain.", "lattice_constants_A": [3.801, 3.801, 3.801], "energy_J_m2": 1.181, "excess_volume_A3_per_A2": 0.2, "repeat's_area_A2": 54.5, "the_boundary's_plane_is": "a glide plane", "disturbed_atoms_per_nm2": 47.7, "net_bonds_missing_per_nm2": 14.7, "shortest_distances_A": {"bicrystal": {"Rh–Rh": 2.53}, "bulk": {"Rh–Rh": 2.69}}}, "its_electrons": {"method": "r²SCAN", "percent_reflected_at_0.15_eV_below_the_Fermi_level_at_it_and_0.15_eV_above": [45, 44, 43], "least_and_most_Bader_charge_e": {"between_the_crystals": {"Rh": [-0.03, 0.02]}, "in_the_lower_crystal": {"Rh": 0.0}}}, "structure": {"repeat_in_the_plane_A": [[2.6874, 0.0, 0.0], [0.0, 20.2898, 0.0]], "lower_crystal": {"fills_the_heights_below_A": 1.86, "vectors_A": [[-2.6874, 0.0, 0.0], [0.0, -20.2898, 0.0], [1.3437, -4.4495, 0.2517]], "atoms_A": [["Rh", 1.344, 15.217, 8.027]]}, "atoms_between_A": [["Rh", 1.344, 0.269, 1.995], ["Rh", 0.0, 16.113, 2.252], ["Rh", 1.344, 11.659, 2.485], ["Rh", 0.0, 7.201, 2.741], ["Rh", 1.344, 2.756, 2.995], ["Rh", 0.0, 18.604, 3.252], ["Rh", 1.344, 14.16, 3.5], ["Rh", 0.0, 9.699, 3.733], ["Rh", 1.344, 5.243, 3.999], ["Rh", 0.0, 0.802, 4.263], ["Rh", 1.344, 16.657, 4.523], ["Rh", 0.0, 12.199, 4.738], ["Rh", 1.344, 7.737, 4.996], ["Rh", 0.0, 3.287, 5.267], ["Rh", 1.344, 19.143, 5.531], ["Rh", 0.0, 14.705, 5.773], ["Rh", 1.344, 10.234, 5.982], ["Rh", 0.0, 5.773, 6.264], ["Rh", 1.344, 1.331, 6.535], ["Rh", 0.0, 17.196, 6.801], ["Rh", 1.344, 12.742, 6.988], ["Rh", 0.0, 8.273, 7.245], ["Rh", 1.344, 3.813, 7.537], ["Rh", 0.0, 19.67, 7.814], ["Rh", 1.344, 15.252, 8.051], ["Rh", 0.0, 10.774, 8.222], ["Rh", 1.344, 6.317, 8.523], ["Rh", 0.0, 1.851, 8.815], ["Rh", 1.344, 17.724, 9.096], ["Rh", 0.0, 13.274, 9.225], ["Rh", 1.344, 8.822, 9.486], ["Rh", 0.0, 4.352, 9.792], ["Rh", 1.344, 20.174, 10.105], ["Rh", 0.0, 15.782, 10.361], ["Rh", 1.344, 11.305, 10.454], ["Rh", 0.0, 6.884, 10.766], ["Rh", 1.344, 2.384, 11.082], ["Rh", 1.344, 13.799, 11.427], ["Rh", 0.0, 18.211, 11.437], ["Rh", 0.0, 9.367, 11.743], ["Rh", 1.344, 4.952, 12.011], ["Rh", 0.0, 0.424, 12.374], ["Rh", 0.0, 11.854, 12.68], ["Rh", 1.344, 16.228, 12.721], ["Rh", 1.344, 7.47, 13.019], ["Rh", 0.0, 3.045, 13.288], ["Rh", 1.344, 18.715, 13.729], ["Rh", 1.344, 13.798, 13.949], ["Rh", 1.344, 9.911, 13.999], ["Rh", 0.0, 5.559, 14.273], ["Rh", 1.344, 1.156, 14.543], ["Rh", 0.0, 15.758, 15.042], ["Rh", 0.0, 11.891, 15.316], ["Rh", 1.344, 3.696, 15.537], ["Rh", 1.344, 7.386, 15.671], ["Rh", 0.0, 19.616, 15.856], ["Rh", 0.0, 9.471, 16.251], ["Rh", 1.344, 17.531, 16.435], ["Rh", 1.344, 13.841, 16.57], ["Rh", 0.0, 1.747, 16.791], ["Rh", 0.0, 5.613, 17.065], ["Rh", 1.344, 11.301, 17.564], ["Rh", 0.0, 15.703, 17.834], ["Rh", 1.344, 20.056, 18.108], ["Rh", 1.344, 3.653, 18.158], ["Rh", 1.344, 8.57, 18.378], ["Rh", 0.0, 13.19, 18.819], ["Rh", 1.344, 17.615, 19.088], ["Rh", 1.344, 6.083, 19.386], ["Rh", 0.0, 1.709, 19.427], ["Rh", 0.0, 10.569, 19.733], ["Rh", 1.344, 15.097, 20.095], ["Rh", 0.0, 19.512, 20.363], ["Rh", 0.0, 8.067, 20.669], ["Rh", 1.344, 3.654, 20.679], ["Rh", 1.344, 12.528, 21.024], ["Rh", 0.0, 17.029, 21.341], ["Rh", 1.344, 1.16, 21.652], ["Rh", 0.0, 5.637, 21.745], ["Rh", 1.344, 10.029, 22.002], ["Rh", 0.0, 14.497, 22.314], ["Rh", 1.344, 18.967, 22.62], ["Rh", 0.0, 3.129, 22.882], ["Rh", 1.344, 7.579, 23.011], ["Rh", 0.0, 11.995, 23.292], ["Rh", 1.344, 16.462, 23.583], ["Rh", 0.0, 0.629, 23.884], ["Rh", 1.344, 5.107, 24.056], ["Rh", 0.0, 9.525, 24.293], ["Rh", 1.344, 13.958, 24.57], ["Rh", 0.0, 18.418, 24.862], ["Rh", 1.344, 2.597, 25.119], ["Rh", 0.0, 7.051, 25.305], ["Rh", 1.344, 11.476, 25.571], ["Rh", 0.0, 15.918, 25.843], ["Rh", 1.344, 0.089, 26.125], ["Rh", 0.0, 4.56, 26.334], ["Rh", 1.344, 8.998, 26.575], ["Rh", 0.0, 13.432, 26.84], ["Rh", 1.344, 17.882, 27.11], ["Rh", 0.0, 2.055, 27.368], ["Rh", 1.344, 6.512, 27.584], ["Rh", 0.0, 10.947, 27.843], ["Rh", 1.344, 15.388, 28.107], ["Rh", 0.0, 19.843, 28.374], ["Rh", 1.344, 4.015, 28.606], ["Rh", 0.0, 8.459, 28.855], ["Rh", 1.344, 12.9, 29.112], ["Rh", 0.0, 17.346, 29.366], ["Rh", 1.344, 1.514, 29.621], ["Rh", 0.0, 5.968, 29.855], ["Rh", 1.344, 10.414, 30.112]], "upper_crystal": {"fills_the_heights_above_A": 30.247, "vectors_A": [[2.6874, 0.0, 0.0], [0.0, 20.2898, 0.0], [-1.3437, 4.4495, 0.2517]], "atoms_A": [["Rh", 1.344, 5.072, 24.08]]}}, "notes_on_the_results": {"doubts": ["Its disturbed atoms lie in separate layers, or spread over more than 9 Å, so it may include a fault beside the named boundary, and its values are those of the whole."]}, "run_times": ["r²SCAN relaxation between two leads, in our DFT code (168 atoms): 351 s on 32 vCPUs (AMD EPYC).", "r²SCAN transmission in our DFT code (232 atoms): 152 s on one H100.", "PBEsol transmission in our DFT code (232 atoms): 136 s on one H100.", "LAK transmission in our DFT code (232 atoms): 162 s on one H100."]}